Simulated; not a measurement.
{"formula": "Ba8ZrTi7O24", "space_group": "I4mm", "property": "vacancy", "of": {"defect": "Zr vacancy", "charge": 0}, "method": {"name": "r²SCAN supercell, relaxed in a fixed cell", "program": "dft", "known_error": "In 25 pure metals the vacancy's energy was 0.3 eV from the measured one on average and up to 1.1 eV off, and five vacancies other than O's in compounds with a gap were 0.2 to 1.1 eV too low; no alloy or metallic compound was checked, and of magnetic compounds only two oxides, whose O vacancies were 0.3 and 0.9 eV too high."}, "notes": ["Those differ slightly, which adds to the error of any difference between the runs, and can by itself fail a check.", "It is in a supercell of 80 atoms that repeats every 10.0 Å.", "In the compound the chemical potential of Zr is at most its element's, and wherever it is lower, the vacancy costs less by as much.", "Only the neutral defect was calculated, though in a crystal with a gap a charged one may cost less.", "The remaining notes are on the crystal's structure and ground state.", "The gap in r²SCAN is typically 20 to 30% too narrow, by our tests."], "caution": "Some of these results are doubtful; see the notes after them.", "values": {"formation_energy_with_its_atom_put_in_its_element_eV": 14.61, "element_as": "ω-Zr (space group P6/mmm, lower in r²SCAN than its usual form)", "change_of_net_moment_muB": 0.0}, "structure": {"cell": {"a": 8.01, "c": 16.438}, "sites": [["Ba", "8c", 0.2455, 0.2455, 0], ["Ba", "8c", 0.2481, 0.2481, 0.2528], ["Zr", "2a", 0, 0, 0.6266], ["Ti", "2a", 0, 0, 0.1312], ["Ti", "2a", 0, 0, 0.3795], ["Ti", "2a", 0, 0, 0.8773], ["Ti", "4b", 0, 0.5, 0.1321], ["Ti", "4b", 0, 0.5, 0.381], ["O", "2a", 0, 0, 0.2433], ["O", "2a", 0, 0, 0.4918], ["O", "2a", 0, 0, 0.7503], ["O", "2a", 0, 0, 0.9914], ["O", "4b", 0, 0.5, 0.2431], ["O", "4b", 0, 0.5, 0.4911], ["O", "8d", 0.2487, 0, 0.1222], ["O", "8d", 0.2489, 0, 0.3712], ["O", "8d", 0.2512, 0, 0.8719], ["O", "8d", 0.2592, 0, 0.6199]], "relaxed_in": "r²SCAN", "starting_structure": "an ordered model of a disordered alloy, made by putting other elements into a structure from the Materials Project or the Crystallography Open Database and relaxing it with the learned potential PET-OMat"}, "ground_state": {"method": "r²SCAN", "program": "dft", "energy_above_hull_meV_per_atom": 5, "magnetic_order": "none"}, "notes_on_the_results": {"notes": ["With no atom moved, it would take 18.64 eV in a run without spin, and perhaps far less with spin. In the unrelaxed cell, electrons or holes crowd the bands, for which our own rough estimate has taken 0.11 eV off. Without such corrections, relaxing gains 4.14 eV.", "Relaxing moves the nearest atoms: 6 O by between 1.12 Å inwards and 0.19 Å outwards. That counts only the distance from the site, and the whole move is up to 1.74 Å. The distances that shorten by 0.4 Å or more, to under 3.6 Å, are 2 O–O from 2.98 to 1.45 Å, 1 Ba–O from 5.02 to 3.31 Å, 1 O–Ti from 4.45 to 3.60 Å, 1 O–O from 2.94 to 2.41 Å and 1 O–O from 4.25 to 2.98 Å.", "The crystal's gap in r²SCAN is 2.25 eV, and the vacancy leaves 2.0 electrons in it, about 0.4 eV above the valence band.", "The vacancy is set against the supercell relaxed without it, which lies 0.19 eV under the undistorted crystal. A learned potential (PET-OMat) gave DFT its first guess. It finds the crystal itself ready to distort, as DFT does, so it didn't look for other minima, and one may be lower. Five further starting structures for DFT had a new bond or two between the vacancy's anions. One of those gave the lowest form. Its lead over the other forms may include the crystal's own gain. Also relaxed: the same site from a starting structure with bonded anions, 0.04 eV higher (its largest move is O's 0.96 Å and its shortest new contact is O–O at 1.22 Å); the same site from a starting structure with bonded anions, 0.18 eV higher (its largest move is O's 1.69 Å, its shortest new contact is O–O at 1.45 Å and its highest filled level lies about 0.4 eV above the valence band); the same site from its first guess, 0.93 eV higher (its largest move is O's 0.30 Å); the same site from a starting structure with bonded anions, 2.30 eV higher; the same site from a starting structure with bonded anions, 2.62 eV higher."]}, "run_times": {"this_property": ["The learned potential PET-OMat, relaxations of a supercell with a vacancy (79 atoms, 1 defect position): 64 s on 16 vCPUs (AMD EPYC).", "r²SCAN relaxation in a fixed cell, 9 runs (8 k-points): from 45 s (79 atoms, 9 steps) to 3.1 min (79 atoms, 19 steps) on 16 vCPUs (AMD EPYC), summing to 14 min.", "r²SCAN single point, 17 runs: from 28 s (79 atoms, 8 k-points) to 93 s (79 atoms, 8 k-points, spin-polarised) on 16 vCPUs (AMD EPYC), summing to 15 min.", "r²SCAN single point, 2 runs (40 atoms): 16 s (16 k-points) and 20 s (32 k-points) on 4 vCPUs (AMD EPYC).", "r²SCAN single point (79 atoms, 8 k-points, spin-polarised): 3.8 min on 16 vCPUs (AMD EPYC).", "Together these used 9.0 vCPU-hours.", "Its runs, timed or not, include those on the perfect crystal, but not any shared ones behind its element's energy."]}}